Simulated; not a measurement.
{"material": "amorphous Si₅₉Mg₄₁ oxynitride with 21% N", "family": "silicate glasses and oxynitrides", "design": {"base": "Si", "second": "Mg", "second_percent": 41, "third": null, "third_percent": 0, "fourth": null, "fourth_percent": 0, "nitrogen": 21}, "nominal_atomic_percent": {"Mg": 16.81, "N": 12.39, "O": 46.61, "Si": 24.19}, "method": "One cell of this glass, which learned potentials quenched from the melt and DFT then relaxed. One cell's values scatter about the glass's. Springs kept the hot anions from pairing. So fast a quench leaves more disorder than a real glass has, and the composition may really crystallise or unmix. VASP then calculated the cells in r²SCAN+rVV10 at one k-point, without spin. A cell counts as relaxed if no force is over 0.15 eV/Å. A learned potential proposes how the ions follow a strain or a field, and directions in which it slides are pinned. That can leave one cell's modulus a fifth too high. The moduli are Voigt's averages, an upper bound. Neighbours are counted within 1.32 times the cation's usual distance to its three nearest anions, and their means are over the cations. The mean bond length averages each kind of bond's median. The formation energy is from the elements' crystals and molecules, whose runs had their own cutoff and k-meshes, with no correction. The electrons' responses are plain r²SCAN's. The spectrum is of independent electrons on a finer mesh, with the empty bands raised by HSE06's shift. Tauc's line is fitted where α is 30,000 to 200,000 per cm, and no gap is given where it ends well below the cells' lowest transitions. The index is at 633 nm, from ε∞ in a finite field, with that spectrum's dispersion.", "check_against_measurements": {"summary": "Against measurements on dense films and bulk glasses of oxides and oxynitrides, this method's mean error, and its root-mean-square error in a change, were: density 1% low and 5% (45 cases); Young's modulus 18% low and 21% (29 cases); index 1% high and 3% (34 cases); dielectric constant κ 3% low and 37% (76 cases); Tauc gap 13% low and 23% (31 cases, and 1 with no value). Over amorphous materials of all sorts, they were 1% high and 2% for 50 bond lengths, and 1% high and 13% for 53 coordination numbers. No formation energy or thermal conductivity was compared.", "properties": {"density": {"bar": "met", "least_change_taken_as_resolved": "12%"}, "Young's modulus": {"bar": "missed, with an error in a change of 21% (23% among films), against a bar of 11% and 64% for predicting no change", "least_change_taken_as_resolved": "26%"}, "refractive index": {"bar": "missed, with an error in a change of 4.1% among films, against a bar of 3.5% and 19% for predicting no change", "least_change_taken_as_resolved": "7%"}, "dielectric constant κ": {"bar": "missed, with an error in a change of 37% (45% among films), against a bar of 15% and 90% for predicting no change", "least_change_taken_as_resolved": "45%"}, "Tauc gap": {"bar": "missed, with an error in a change of 23%, against a bar of 9% and 39% for predicting no change", "least_change_taken_as_resolved": "26%"}, "mean bond length": {"bar": "missed, with an error in a change of 2.7% among films, against a bar of 2% and 22% for predicting no change", "least_change_taken_as_resolved": "4%"}, "mean coordination number": {"bar": "missed, with an error in a change of 13% (15% among films), against a bar of 10% and 69% for predicting no change", "least_change_taken_as_resolved": "17%"}}}, "atoms_in_the_cell": {"Mg": 17, "N": 12, "O": 45, "Si": 23}, "density_g_per_cm3": 2.784, "youngs_modulus_gpa": 118.192, "mean_coordination": 4.375, "mean_bond_length_angstrom": 1.857, "formation_energy_ev_per_atom": -2.56, "static_dielectric_constant": 7.149, "refractive_index": 1.665, "tauc_gap_ev": 5.695, "bulk_modulus_gpa": 84.091, "shear_modulus_gpa": 46.689, "electronic_dielectric_constant": 2.725, "hse06_gap_between_levels_at_gamma_ev": 4.917, "failures": [], "structure_from_the_learned_potential": {"cubic_cell_side_angstrom": 10.548, "positions_angstrom": {"Mg": [[9.499, 6.197, 3.807], [1.734, 5.328, 1.659], [5.505, 5.598, 8.834], [10.396, 6.55, 7.169], [10.446, 10.141, 7.936], [0.974, 1.853, 6.116], [3.508, 3.63, 6.829], [6.13, 7.135, 1.79], [7.404, 7.756, 8.119], [4.755, 0.685, 6.401], [3.141, 7.204, 0.126], [8.921, 1.665, 0.004], [1.195, 8.28, 5.038], [1.67, 0.139, 0.318], [6.206, 0.012, 8.938], [9.066, 3.134, 4.464], [3.244, 3.502, 10.231]], "N": [[2.527, 9.132, 3.765], [8.036, 3.363, 6.382], [8.163, 7.293, 2.267], [1.892, 10.091, 8.668], [4.951, 0.317, 4.328], [9.798, 1.566, 3.477], [1.613, 5.282, 7.123], [0.672, 10.442, 5.195], [6.199, 9.674, 6.891], [5.407, 3.528, 10.507], [8.471, 5.291, 0.427], [7.458, 5.526, 8.25]], "O": [[2.696, 4.228, 4.927], [7.257, 8.943, 9.681], [0.74, 6.28, 4.795], [6.332, 4.939, 5.697], [9.605, 10.427, 9.739], [8.64, 4.539, 3.172], [3.788, 4.734, 8.433], [2.031, 5.327, 10.111], [0.074, 2.017, 0.81], [4.454, 0.61, 8.39], [9.532, 7.887, 10.521], [8.793, 9.073, 7.298], [0.02, 6.239, 1.941], [3.565, 8.92, 6.824], [8.415, 0.283, 5.35], [5.508, 7.22, 7.614], [0.968, 8.201, 7.032], [0.245, 3.657, 5.363], [6.971, 1.203, 10.215], [5.032, 6.282, 0.228], [2.556, 1.953, 7.309], [2.725, 7.3, 8.734], [6.644, 2.548, 4.2], [2.767, 9.102, 0.876], [7.695, 2.909, 1.315], [9.583, 9.211, 3.63], [8.403, 9.87, 1.369], [7.651, 1.02, 7.684], [2.615, 1.704, 10.007], [1.513, 0.634, 2.414], [5.679, 1.423, 1.899], [10.015, 5.651, 8.801], [6.998, 9.336, 3.533], [2.396, 1.612, 4.574], [2.84, 6.911, 2.08], [3.514, 4.441, 1.481], [1.483, 3.253, 2.726], [5.182, 8.117, 4.988], [4.833, 8.571, 2.488], [6.25, 5.06, 2.099], [4.255, 2.86, 3.409], [5.155, 2.65, 6.367], [8.736, 3.197, 9.038], [10.096, 1.583, 7.398], [8.815, 6.113, 5.903]], "Si": [[5.394, 1.678, 3.464], [1.882, 0.101, 3.976], [9.288, 6.693, 1.079], [8.686, 2.317, 7.615], [2.304, 8.672, 7.852], [2.726, 3.025, 3.795], [8.706, 4.914, 9.287], [3.115, 8.473, 2.348], [1.255, 4.911, 5.545], [8.283, 8.915, 2.682], [7.727, 5.14, 6.603], [6.425, 3.289, 5.642], [2.375, 5.624, 8.544], [8.673, 9.293, 10.404], [5.003, 4.777, 1.014], [5.417, 9.315, 3.885], [5.124, 8.392, 6.594], [0.43, 1.92, 2.342], [7.814, 4.457, 1.798], [9.744, 0.149, 4.4], [7.775, 10.194, 6.698], [2.892, 0.959, 8.588], [6.294, 2.262, 0.633]]}}, "structure_relaxed_by_dft": {"cubic_cell_side_angstrom": 10.511, "positions_angstrom": {"Mg": [[9.453, 6.194, 3.796], [1.721, 5.308, 1.67], [5.487, 5.561, 8.828], [10.357, 6.532, 7.129], [10.403, 10.107, 7.897], [0.976, 1.859, 6.095], [3.492, 3.641, 6.798], [6.113, 7.111, 1.772], [7.369, 7.72, 8.084], [4.732, 0.689, 6.378], [3.115, 7.175, 0.13], [8.887, 1.651, 0.011], [1.189, 8.265, 5.02], [1.674, 0.147, 0.325], [6.183, 10.509, 8.907], [9.032, 3.113, 4.444], [3.229, 3.496, 10.204]], "N": [[2.533, 9.104, 3.757], [8.005, 3.358, 6.362], [8.132, 7.27, 2.25], [1.879, 10.065, 8.641], [4.926, 0.309, 4.319], [9.764, 1.555, 3.45], [1.621, 5.259, 7.088], [0.683, 10.417, 5.186], [6.169, 9.625, 6.86], [5.393, 3.522, 10.475], [8.443, 5.267, 0.43], [7.433, 5.507, 8.224]], "O": [[2.693, 4.242, 4.883], [7.214, 8.889, 9.661], [0.723, 6.279, 4.782], [6.305, 4.932, 5.655], [9.548, 10.398, 9.687], [8.622, 4.523, 3.171], [3.773, 4.71, 8.422], [2.015, 5.305, 10.09], [0.086, 1.999, 0.785], [4.441, 0.597, 8.358], [9.511, 7.865, 10.479], [8.763, 9.031, 7.269], [0.025, 6.223, 1.943], [3.539, 8.878, 6.792], [8.39, 0.293, 5.328], [5.469, 7.169, 7.592], [0.943, 8.183, 7.012], [0.246, 3.646, 5.333], [6.949, 1.188, 10.17], [5.012, 6.258, 0.242], [2.551, 1.96, 7.284], [2.696, 7.277, 8.711], [6.643, 2.527, 4.175], [2.772, 9.075, 0.862], [7.672, 2.88, 1.32], [9.565, 9.165, 3.626], [8.382, 9.846, 1.373], [7.605, 1.016, 7.646], [2.623, 1.697, 9.988], [1.525, 0.638, 2.398], [5.649, 1.387, 1.881], [9.994, 5.628, 8.763], [6.983, 9.3, 3.549], [2.388, 1.633, 4.551], [2.827, 6.885, 2.077], [3.497, 4.417, 1.512], [1.472, 3.251, 2.701], [5.158, 8.061, 4.965], [4.83, 8.539, 2.468], [6.232, 5.037, 2.116], [4.266, 2.856, 3.403], [5.131, 2.646, 6.335], [8.7, 3.179, 9.014], [10.059, 1.578, 7.363], [8.773, 6.11, 5.874]], "Si": [[5.386, 1.658, 3.449], [1.893, 0.111, 3.966], [9.261, 6.669, 1.071], [8.647, 2.305, 7.588], [2.283, 8.646, 7.829], [2.731, 3.035, 3.757], [8.683, 4.893, 9.257], [3.11, 8.446, 2.34], [1.251, 4.905, 5.515], [8.258, 8.885, 2.682], [7.692, 5.132, 6.577], [6.402, 3.281, 5.609], [2.356, 5.599, 8.52], [8.635, 9.262, 10.369], [4.985, 4.752, 1.034], [5.397, 9.273, 3.877], [5.095, 8.343, 6.569], [0.433, 1.916, 2.323], [7.79, 4.429, 1.799], [9.722, 0.149, 4.383], [7.742, 10.151, 6.664], [2.881, 0.959, 8.561], [6.268, 2.244, 0.627]]}}, "run_times": ["melt and quench on the learned potential PET-MAD-S 1.6 (with VASP's single points, to correct its pressure), 6 runs (95 to 100 atoms): 4,976 to 5,059 s each on 4 vCPUs (AMD EPYC).", "r²SCAN+rVV10 relaxation in VASP, 6 runs (95 to 100 atoms): 266 to 344 s each on 16 vCPUs (AMD EPYC).", "r²SCAN response to a field in VASP, 4 runs (95 to 100 atoms): 356 to 996 s each on 16 vCPUs (AMD EPYC, Intel Xeon).", "r²SCAN+rVV10 force constants in VASP, 4 runs (95 to 100 atoms): 334 to 1,043 s each on 16 vCPUs (AMD EPYC, Intel Xeon).", "r²SCAN+rVV10 elastic constants in VASP, 6 runs (95 to 100 atoms): 812 to 981 s each on 16 vCPUs (AMD EPYC, Intel Xeon).", "HSE06 levels in VASP, 4 runs (95 to 100 atoms): 80 to 234 s each on 16 vCPUs (AMD EPYC, Intel Xeon).", "r²SCAN optical spectrum in VASP, 4 runs (95 to 100 atoms): 300 to 499 s each on 16 vCPUs (AMD EPYC, Intel Xeon)."]}